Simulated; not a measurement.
{"formula": "LiMnBO3", "space_group": "P-6", "property": "altermagnetism and spin splitting", "method": {"name": "r²SCAN+U (U = 1.7 eV on Mn)", "program": "dft", "known_error": "Its classing of a given order agreed with a second analysis for all 137 antiferromagnets in our tests, so it is as sure as the calculated order and structure."}, "notes": ["These values belong to the calculated collinear order, which may well not be the real one, and another order would have others.", "In the calculated order, spins are opposed in all of the Mn–Mn pairs at 3.13 Å and in none at 4.39 Å. The real crystal's pattern can be another.", "The remaining notes are on the crystal's structure and ground state.", "In our tests on oxides of divalent Mn or Ni, the gap in r²SCAN with a U was mostly too narrow, by up to 1.8 eV.", "r²SCAN+U can choose the wrong magnetic order, or give one to a crystal that really has none."], "structure": {"cell": {"a": 8.17, "c": 3.132}, "sites": [["Li", "3j", 0.3666, 0.049, 0], ["Mn", "3k", 0.0369, 0.6927, 0.5], ["B", "1a", 0, 0, 0], ["B", "1c", "1/3", "2/3", 0], ["B", "1f", "2/3", "1/3", 0.5], ["O", "3j", 0.0894, 0.8949, 0], ["O", "3j", 0.1388, 0.5833, 0], ["O", "3k", 0.4724, 0.2165, 0.5]], "relaxed_in": "r²SCAN+U (U = 1.7 eV on Mn)", "starting_structure": "a measured one from the Crystallography Open Database"}, "values": {"is_altermagnet": false, "largest_spin_moment_within_a_sphere_μB": 4.14}, "ground_state": {"method": "r²SCAN+U", "program": "dft", "energy_above_hull_meV_per_atom": 0, "magnetic_order": "antiferromagnetic"}, "notes_on_the_results": {"notes": ["It isn't an altermagnet, since a translation takes one spin's atoms to the other's, which makes the two spins' bands the same at every k-point. None of the orders that were searched is one."]}}